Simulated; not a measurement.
{"formula": "Cs2CdI4", "space_group": "Pnma", "property": "orbital make-up of the electronic states", "method": {"name": "r²SCAN+rVV10, with Löwdin's projections of the states", "program": "our DFT code", "known_error": "In our tests on 61 crystals, our DFT code and VASP agreed within 0.05 eV on a centre and 1 point on a share nine times in ten, but another choice of orbitals often changes a share by 10 to 60% of itself, and typically moves a centre by 0.1 eV, or by 0.3 for an early metal's d and 0.7 for a metal's p."}, "notes": ["Our DFT code projects the states on free atoms' orbitals, made orthogonal by Löwdin's method, and our own script averages over energy, so counts and shares are approximate.", "A shell's centre is the mean energy of the middle 80% of its filled states, over all its element's atoms, and its marks are the means around their 10% and 90% points. Its count includes its share of the bonds, so a formally empty shell has one too.", "In our tests against measurement (in arXiv:1505.05245 and arXiv:2007.11150), r²SCAN put the d states of Zn and Cd 1.6 to 3.2 eV too high.", "Energies are from the valence-band top, and states are counted down to −17 eV. A shell may have gaps between its marks, so its centre is a mean and needn't be a level. Weight in a distant band can pull a mark far out, and the centre too.", "The shares of the highest filled and the lowest empty state are means over any states that are degenerate with them. Those within 0.3 eV can differ, since a flatter band nearby can outweigh that state.", "The empty d shell of Cs isn't projected on, so the other atoms' shares take in part of that weight.", "These states are calculated without spin–orbit coupling, which would split Cs 5p and I 5p.", "The remaining notes are on the crystal's structure and ground state.", "A real form can lie above another if it is made at high pressure or temperature. DFT can also misrank two forms, as r²SCAN puts rutile above anatase, and hcp Co above bcc.", "The gap of a halide in r²SCAN+rVV10 is typically 25 to 35% too narrow, by our tests.", "With spin–orbit coupling a gap in r²SCAN+rVV10 is usually too narrow, so it needn't be nearer the real one than the gap without."], "caution": "Some of these results are doubtful; see the notes after them.", "structure": {"cell": {"a": 10.863, "b": 8.384, "c": 14.737}, "sites": [["Cs", "4c", 0.0214, 0.25, 0.1656], ["Cs", "4c", 0.3869, 0.25, 0.9192], ["Cd", "4c", 0.2786, 0.25, 0.5763], ["I", "4c", 0.0322, 0.25, 0.9036], ["I", "4c", 0.181, 0.25, 0.4006], ["I", "8d", 0.1713, 0.5152, 0.6567]], "relaxed_in": "r²SCAN+rVV10", "starting_structure": "a calculated one from the Materials Project"}, "values": {"filled_shells": {"Cs 5p": {"electrons_per_atom": 6.0, "centre_eV": -7.43, "lower_mark_eV": -7.6, "upper_mark_eV": -7.3}, "Cd 4d": {"electrons_per_atom": 10.0, "centre_eV": -7.69, "lower_mark_eV": -7.8, "upper_mark_eV": -7.5}, "I 5p": {"electrons_per_atom": 5.6, "centre_eV": -1.11, "lower_mark_eV": -2.4, "upper_mark_eV": -0.4}}, "shares_within_0.3_eV_of_the_valence_band_top_percent": {"I 5p": 97, "Cd 4d": 1, "the rest": 2}, "shares_within_0.3_eV_of_the_conduction_band_bottom_percent": {"I 5p": 26, "the rest": 74}, "shares_of_the_highest_filled_state_percent": {"I 5p": 97, "Cd 4d": 1, "the rest": 1}, "shares_of_the_lowest_empty_state_percent": {"I 5p": 19, "the rest": 81}}, "ground_state": {"method": "r²SCAN+rVV10", "program": "our DFT code", "energy_above_hull_meV_per_atom": 8, "magnetic_order": "none"}, "notes_on_the_results": {"notes": ["The highest energy at which Cs 5p holds most of the states is −7.20 eV, and the next band begins 3.50 eV above that.", "The rest of the states lies in shells that aren't named, such as most elements' outer s, or in no orbital, as between the atoms. At the conduction-band bottom it is so large that the named shells are a poor description. Most metals' empty p shells aren't projected on, so their neighbours' counts and shares take in part of that weight.", "The remaining notes are on the crystal's structure and ground state.", "The crystal lies 8 meV per atom above another structure of this formula, a measured one (COD 1518204) in space group P2_1/m.", "The ground state's band edges weren't searched for again with spin–orbit coupling, so its gap with that may be too wide."]}, "run_times": {"this_property": ["Our DFT code, r²SCAN+rVV10 single point with density of states (28 atoms, 3×3×3 k-mesh, 140-point k-mesh for the density of states): 3.1 min on 16 vCPUs (Intel Xeon)."]}}